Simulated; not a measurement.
{"formula": "Cs2Se", "space_group": "Pnma", "property": "infrared spectrum", "method": {"name": "r²SCAN+rVV10, from the harmonic vibrations at Γ and the Born charges, with the response to a field in r²SCAN", "program": "dft", "known_error": "In our tests of r²SCAN on 200 measured infrared and Raman lines of 41 crystals, half of the frequencies were within 1.6% and nine in ten within 7%, soft ones worst, but no intensity was compared with a measurement."}, "notes": ["By symmetry, the optical modes are 6Ag + 3B1g + 6B2g + 3B3g, seen in Raman spectra alone; 5B1u + 2B2u + 5B3u, seen in infrared spectra alone; and 3Au, seen in neither.", "Only a few kinds of bond are examined in naming a mode's motion, so it may also stretch others.", "The lines are at their harmonic, transverse frequencies. Stability away from Γ wasn't calculated. Intensities are areas, averaged over directions and for a mole of the formula as it's written. A relative one has the largest as 100, and is null where symmetry forbids the line. Brackets give the direction of the field that is absorbed. Only the main shares of the kinetic energy are given.", "The remaining notes are on the crystal's structure and ground state.", "The gap in r²SCAN+rVV10 is typically 20 to 30% too narrow, by our tests."], "caution": "Some of these results are doubtful; see the notes after them.", "values": {"infrared_active_lines": 12, "strongest_line_cm-1": 97, "its_intensity_km_per_mol": 73.2, "total_intensity_km_per_mol": 258, "highest_polar_longitudinal_frequency_cm-1": 141, "lines": [{"frequency_cm-1": 27, "symmetry": "Au", "relative_intensity": null, "raman_active": false, "kinetic_energy": "Cs 76%, Se 24%"}, {"frequency_cm-1": 33, "symmetry": "Ag", "relative_intensity": null, "raman_active": true, "kinetic_energy": "Cs 81%, Se 19%"}, {"frequency_cm-1": 35, "symmetry": "B1u (∥ c)", "relative_intensity": 2, "raman_active": false, "kinetic_energy": "Cs 86%"}, {"frequency_cm-1": 37, "symmetry": "B3u (∥ a)", "relative_intensity": 3, "raman_active": false, "kinetic_energy": "Cs 94%"}, {"frequency_cm-1": 40, "symmetry": "B3g", "relative_intensity": null, "raman_active": true, "kinetic_energy": "Cs 77%, Se 23%"}, {"frequency_cm-1": 42, "symmetry": "B1g", "relative_intensity": null, "raman_active": true, "kinetic_energy": "Cs 85%"}, {"frequency_cm-1": 43, "symmetry": "Ag", "relative_intensity": null, "raman_active": true, "kinetic_energy": "Cs 99%"}, {"frequency_cm-1": 47, "symmetry": "B1g", "relative_intensity": null, "raman_active": true, "kinetic_energy": "Cs 72%, Se 28%"}, {"frequency_cm-1": 47, "symmetry": "B2g", "relative_intensity": null, "raman_active": true, "kinetic_energy": "Cs 98%"}, {"frequency_cm-1": 49, "symmetry": "Ag", "relative_intensity": null, "raman_active": true, "kinetic_energy": "Cs 78%, Se 22%"}, {"frequency_cm-1": 50, "symmetry": "Au", "relative_intensity": null, "raman_active": false, "kinetic_energy": "Cs 93%"}, {"frequency_cm-1": 52, "symmetry": "B3g", "relative_intensity": null, "raman_active": true, "kinetic_energy": "Cs 89%"}, {"frequency_cm-1": 57, "symmetry": "B2g", "relative_intensity": null, "raman_active": true, "kinetic_energy": "Cs 98%"}, {"frequency_cm-1": 57, "symmetry": "B3u (∥ a)", "relative_intensity": 1, "raman_active": false, "kinetic_energy": "Cs 98%"}, {"frequency_cm-1": 58, "symmetry": "B2u (∥ b)", "relative_intensity": 18, "raman_active": false, "kinetic_energy": "Cs 92%"}, {"frequency_cm-1": 58, "symmetry": "B1u (∥ c)", "relative_intensity": 12, "raman_active": false, "kinetic_energy": "Cs 87%"}, {"frequency_cm-1": 60, "symmetry": "B2g", "relative_intensity": null, "raman_active": true, "kinetic_energy": "Cs 96%"}, {"frequency_cm-1": 61, "symmetry": "Ag", "relative_intensity": null, "raman_active": true, "kinetic_energy": "Cs 82%, Se 18%"}, {"frequency_cm-1": 69, "symmetry": "B1u (∥ c)", "relative_intensity": 0, "raman_active": false, "kinetic_energy": "Cs 99%"}, {"frequency_cm-1": 71, "symmetry": "B2g", "relative_intensity": null, "raman_active": true, "kinetic_energy": "Cs 92%"}, {"frequency_cm-1": 76, "symmetry": "B3u (∥ a)", "relative_intensity": 3, "raman_active": false, "kinetic_energy": "Cs 93%"}, {"frequency_cm-1": 80, "symmetry": "B3u (∥ a)", "relative_intensity": 97, "raman_active": false, "kinetic_energy": "Se 72%, Cs 28%", "motion": "stretches Cs–Se"}, {"frequency_cm-1": 82, "symmetry": "Ag", "relative_intensity": null, "raman_active": true, "kinetic_energy": "Se 67%, Cs 33%", "motion": "stretches Cs–Se"}, {"frequency_cm-1": 85, "symmetry": "B1u (∥ c)", "relative_intensity": 19, "raman_active": false, "kinetic_energy": "Se 80%, Cs 20%", "motion": "stretches Cs–Se"}, {"frequency_cm-1": 95, "symmetry": "B2g", "relative_intensity": null, "raman_active": true, "kinetic_energy": "Se 92%", "motion": "stretches Cs–Se"}, {"frequency_cm-1": 97, "symmetry": "B2u (∥ b)", "relative_intensity": 100, "raman_active": false, "kinetic_energy": "Se 69%, Cs 31%", "motion": "stretches Cs–Se"}, {"frequency_cm-1": 98, "symmetry": "Au", "relative_intensity": null, "raman_active": false, "kinetic_energy": "Se 69%, Cs 31%", "motion": "stretches Cs–Se"}, {"frequency_cm-1": 98, "symmetry": "B1g", "relative_intensity": null, "raman_active": true, "kinetic_energy": "Se 57%, Cs 43%", "motion": "stretches Cs–Se"}, {"frequency_cm-1": 100, "symmetry": "B3g", "relative_intensity": null, "raman_active": true, "kinetic_energy": "Se 66%, Cs 34%", "motion": "stretches Cs–Se"}, {"frequency_cm-1": 109, "symmetry": "B1u (∥ c)", "relative_intensity": 90, "raman_active": false, "kinetic_energy": "Se 69%, Cs 31%", "motion": "stretches Cs–Se"}, {"frequency_cm-1": 110, "symmetry": "Ag", "relative_intensity": null, "raman_active": true, "kinetic_energy": "Se 73%, Cs 27%", "motion": "stretches Cs–Se"}, {"frequency_cm-1": 116, "symmetry": "B2g", "relative_intensity": null, "raman_active": true, "kinetic_energy": "Se 92%", "motion": "stretches Cs–Se"}, {"frequency_cm-1": 118, "symmetry": "B3u (∥ a)", "relative_intensity": 9, "raman_active": false, "kinetic_energy": "Se 91%", "motion": "stretches Cs–Se"}]}, "structure": {"cell": {"a": 8.61, "b": 5.528, "c": 10.777}, "sites": [["Cs", "4c", 0.0292, 0.25, 0.1806], ["Cs", "4c", 0.1535, 0.25, 0.5729], ["Se", "4c", 0.2411, 0.25, 0.8893]], "relaxed_in": "r²SCAN+rVV10", "starting_structure": "a calculated one from the Materials Project"}, "ground_state": {"method": "r²SCAN+rVV10", "program": "dft", "energy_above_hull_meV_per_atom": 0, "magnetic_order": "none"}, "notes_on_the_results": {"notes": ["The second strongest line, at 80 cm⁻¹, is 97% as strong as the strongest, so a small error could make them change places.", "The Born charges, as means over directions and each element's atoms, are 1.16 for Cs and −2.32 for Se."]}, "run_times": {"this_property": ["r²SCAN+rVV10 finite-difference Γ-point phonons with their ground state (12 atoms, 36 k-points): 6 s on one H100 GPU.", "r²SCAN DFPT permittivity and Born charges with their ground state (12 atoms, 36 k-points, further k-points of its own for the field's response): 1.9 min on 4 vCPUs (Intel Xeon Platinum 8488C).", "Together these used 7.8 vCPU-minutes and 6 s of an H100."]}}